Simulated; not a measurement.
{"formula": "SiAs4Te7", "space_group": "P-3m1", "property": "refractive index and optical absorption", "method": {"name": "r²SCAN with spin–orbit coupling, by independent particles, with the shift that would give HSE06's gap without the coupling, and without excitons, local fields or phonons", "program": "dft"}, "notes": ["Optical spectrum by independent particles, in the DFT code with r²SCAN and spin–orbit coupling, on the structure that r²SCAN+rVV10 relaxed, without excitons, local fields or phonons. Each transition is smeared by 0.1 eV, which limits how well an onset is placed.", "The remaining notes are on the crystal's structure and ground state.", "With spin–orbit coupling a gap in r²SCAN+rVV10 is usually too narrow, so it needn't be nearer the real one than the gap without."], "caution": "Some of these results are doubtful; see the notes after them.", "structure": {"cell": {"a": 4.054, "c": 23.081}, "sites": [["Si", "1a", 0, 0, 0], ["As", "2d", "1/3", "2/3", 0.1527], ["As", "2d", "1/3", "2/3", 0.4203], ["Te", "1b", 0, 0, 0.5], ["Te", "2c", 0, 0, 0.2212], ["Te", "2d", "1/3", "2/3", 0.6486], ["Te", "2d", "1/3", "2/3", 0.9291]], "relaxed_in": "r²SCAN+rVV10", "starting_structure": "a calculated one from the Alexandria database"}, "values": {"refractive_index_at_589_nm": null, "onset_of_direct_absorption_at_1_per_μm_eV": null}, "ground_state": {"method": "r²SCAN+rVV10", "program": "dft", "energy_above_hull_meV_per_atom": 73, "magnetic_order": "none"}, "notes_on_the_results": {"notes": ["Since the unshifted direct gap with the coupling is so narrow, none of the figures in these notes is given as a value.", "Every transition is moved up by 0.15 eV, which without the coupling would make the least direct gap 0.37 eV, as in HSE06. The coupling narrows r²SCAN's least direct gap by 0.07 eV, to 0.14 eV, which the shift makes 0.30 eV. It narrows r²SCAN's band gap by 0.16 eV, and the same change turns the 0.33 eV in HSE06 into 0.17 eV.", "Averaged over polarisations, absorption reaches 1 per μm (10⁴ cm⁻¹) at 0.30 eV, which is 0.13 eV above the band gap of 0.17 eV, and 10 per μm at 0.44 eV. At 589 nm (2.10 eV) it is 126 per μm.", "The polarisations' onsets lie close together: their spread, from where one reaches 1 per μm to where all do, is 0.04 eV.", "Up to 7 eV, the mean ε₂ has a peak of 91 at 1.2 eV.", "With the ions held, the mean permittivity is 81.09 in the static limit, for a long-wave index of 9.01 and a birefringence of 1.641. At 589 nm the mean refractive index is 4.33 (4.01 across c and 4.96 along c), with a birefringence of 0.944. That photon's energy lies above the direct gap, so the index there is the real part of a complex one, and can change fast with the wavelength. The mean index doesn't rise from 656 nm to 486, where it is 4.78 and 2.70, so it has no Abbe number.", "Sunlight (AM1.5G) offers 69.0 mA/cm² above the band gap of 0.17 eV, of which a film 500 nm thick on a mirror, with no reflection at its front, absorbs 68.8 by direct transitions. With only the radiative loss of a perfect absorber with that gap, the film's efficiency would be 0.9%.", "Without the coupling, by the same functional and shift, absorption would reach 1 per μm at 0.37 eV, which is 0.04 eV above its band gap of 0.33 eV; at 589 nm the absorption would be 127 per μm and the index 4.85; the film's efficiency would be 6.4%.", "Local fields would lower the index and the absorption most for light polarised perpendicular to its layers. The shift exceeds the unshifted direct gap with the coupling, so the strength of the absorption near the edge is uncertain. With the coupling the unshifted direct gap is under 0.15 eV. In this sum one k-point at so narrow a gap stands for its whole cell of the mesh, or is missed, so the absorption near the edge and the permittivity can be out several times over.", "The remaining notes are on the crystal's structure and ground state.", "In r²SCAN+rVV10, a gap as narrow as this crystal's is often half the real one, or less."], "on_the_method": {"known_error": "Our tests don't cover a spectrum that fails its checks."}}, "run_times": {"this_property": ["r²SCAN single point, 2 runs (12 atoms): 4 s (36 k-points) and 8 s (144 k-points) on 4 vCPUs (AMD EPYC).", "r²SCAN single point with band energies, 4 runs (12 atoms, 144 k-points): from 8 s (bands at 51 k-points) to 22 s (bands at 125 k-points) on 16 vCPUs (AMD EPYC), summing to 65 s.", "r²SCAN single point with band energies, 2 runs (12 atoms, 144 k-points): 10 s (bands at 10 k-points) and 12 s (bands at 19 k-points) on 4 vCPUs (AMD EPYC).", "HSE06 single point with band energies, 5 runs (12 atoms, 98 k-points): from 82 s (bands at 21 k-points) to 2.1 min (bands at 8 k-points) on 16 vCPUs (AMD EPYC), summing to 8.3 min.", "r²SCAN+SOC single point with band energies (12 atoms, 98 k-points, with a search for the band edges over many further k-points): 30 s on 16 vCPUs (AMD EPYC).", "r²SCAN+SOC ground state and band symmetries (12 atoms, 72 k-points): 53 s on 16 vCPUs (AMD EPYC).", "r²SCAN+SOC single point with independent-particle optics (12 atoms, 144 k-points, 3,888-point k-mesh for the optics, 118 empty bands): 41 min on 32 vCPUs (AMD EPYC).", "r²SCAN single point with independent-particle optics (12 atoms, 144 k-points, 3,888-point k-mesh for the optics, 59 empty bands): 3.3 min on 16 vCPUs (AMD EPYC).", "r²SCAN single point with independent-particle optics (12 atoms, 144 k-points, 59 empty bands): 11 min on 4 vCPUs (AMD EPYC).", "Together these used 26 vCPU-hours."]}}